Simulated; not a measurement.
{"formula": "IrS2", "space_group": "Pnma", "property": "point defect", "of": {"defect": "F on S's site", "site": ["S", "4c", 0.4914, 0.25, 0.723]}, "method": {"name": "HSE06 supercell at one k-point, with the atoms held where r²SCAN left them after a search in PBEsol, and corrected for its size", "program": "VASP 6.6.1, with our DFT code for the band gap and the permittivities, and pydefect 0.10.1 for the correction", "known_error": "Twenty donors' levels were 0.13 eV from measured ones on average, but the eight deeper than 0.1 eV were 0.3 off and the worst 1.2."}, "notes": ["VASP then ran HSE06 on three of the defect's structures and on the perfect cell, with the atoms held. Those are the states that were stable in r²SCAN or might become so, and the hybrid hasn't tested any other charge. The valence-band top is the perfect cell's highest level, moved by r²SCAN's step from its k-point to the true top, and the gap of 1.1 eV is HSE06's by our DFT code. These values leave out spin–orbit coupling, which hardly changes the ground state's gap.", "This method has missed carriers that trap themselves on low-spin Co in its oxides, so it may miss one on Ir here, and a level near a band edge may in truth be deeper.", "Only the nearest neighbours are listed, so longer bonds may be left out."], "caution": "Some of these results are doubtful; see the notes after them.", "values": {"host_band_gap_eV": 1.13, "stable_charges": [1, 0, -1], "transition_levels": [{"charges": "+1/0", "above_valence_band_eV": 0.89, "below_conduction_band_eV": 0.24}, {"charges": "0/-1", "above_valence_band_eV": 1.07, "below_conduction_band_eV": 0.06}]}, "structure": {"cell": {"a": 19.949, "b": 3.58, "c": 5.655}, "sites": [["Ir", "4c", 0.0773, 0.25, 0.0733], ["Ir", "4c", 0.3038, 0.25, 0.0588], ["S", "4c", 0.1237, 0.25, 0.4531], ["S", "4c", 0.2633, 0.25, 0.6792], ["S", "4c", 0.3591, 0.25, 0.4366], ["S", "4c", 0.4914, 0.25, 0.723]], "relaxed_in": "r²SCAN", "starting_structure": "a measured one from the Crystallography Open Database"}, "ground_state": {"method": "r²SCAN", "program": "our DFT code", "energy_above_hull_meV_per_atom": 0, "magnetic_order": "none"}, "notes_on_the_results": {"notes": ["Charges from +1 to −1 were calculated, in a supercell of 96 atoms whose images lie 9.1 Å apart. There, at one mean-value k-point, away from Γ, VASP relaxed 13 defect structures with PBEsol, and then, with r²SCAN, the best at each charge that the defect held. A relaxation stops, often at its first step in the second functional, once it is predicted to gain under 4 meV more in the first or 8 meV in the second, and that gain is counted. One that runs out of steps may have up to 50 meV left. The size correction (after Kumagai and Oba) uses a static permittivity of 14.5 to 18.8 by axis. Of three sites it is on the one that is lowest at a charge of +1, by 0.82 and 0.98 eV in PBEsol. Its other charges were started only there, and on another site its levels may differ. Of the four sites that S has, only three were calculated.", "As the Fermi level rises through the gap, the defect's charge goes from +1 to 0, then −1. (+1/0) lies 0.89 eV above the valence-band top and 0.24 eV below the conduction-band bottom. (0/−1) lies 1.07 eV above the valence-band top and 0.06 eV below the conduction-band bottom.", "Counting from the valence-band top, the study from r²SCAN's energies, in the same gap, has (+1/0) at 0.79 eV; (0/−1) at 0.92 eV.", "At a charge of +1, it has 3 Ir at 2.31 to 2.36 Å, where S had 3 Ir at 2.40 Å. At a charge of 0, with one unpaired electron and 35% of the atoms' spin on one Ir, it has 3 Ir at 2.24 to 2.50 Å, where S had 3 Ir at 2.40 Å, and lies 0.3 Å off the site. At a charge of −1, it has 3 Ir at 2.23 to 2.66 Å, where S had 3 Ir at 2.40 Å, and lies 0.4 Å off the site.", "The charge 0 is stable by only 0.09 eV, which is within this method's error, so it may not be stable at all. The level (0/−1) lies so near the conduction-band bottom that the charge −1 may not be stable.", "The remaining notes are on the crystal's structure and ground state.", "Only estimates put some other structures of this formula higher, so one may still be lower. They rest partly on stored DFT results in our DFT code's r²SCAN, and partly on a structure that a learned potential relaxed, and DFT didn't.", "At its size, the gap in r²SCAN is typically 20 to 40% too narrow, by our tests, and can be under half the real one."]}, "run_times": {"this_property": ["Our DFT code, r²SCAN single point (24 atoms, 24 k-points): 14 s on 4 vCPUs (AMD EPYC).", "Our DFT code, HSE06 single point with band energies (24 atoms, 42 k-points, bands at 4 k-points): 3.2 min on 32 vCPUs (AMD EPYC).", "Our DFT code, r²SCAN single point with band energies (24 atoms, 80 k-points, bands at 4 k-points): 9 s on 16 vCPUs (AMD EPYC).", "Our DFT code, r²SCAN DFPT Γ-point phonons, permittivity and Born charges with their ground state (24 atoms, 96 k-points, further k-points of its own for the field's response): 4.4 min on 16 vCPUs (AMD EPYC).", "pydefect, finite-size charge corrections, 14 runs: 2 to 3 s each on 4 vCPUs, summing to 32 s.", "Its runs, timed or not, include those on the perfect crystal, and the semilocal search for the defect's structures."]}}